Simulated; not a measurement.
{"formula": "Li3Bi", "space_group": "Fm-3m", "property": "refractive index and optical absorption", "method": {"name": "r²SCAN by independent particles, moved to HSE06's gap, without excitons, local fields, phonons or spin–orbit coupling", "program": "dft", "known_error": "In our tests on 54 crystals with direct gaps over 1.2 eV, it missed the refractive index measured below the gap by 3% on average, while Abbe numbers were about a quarter too high, and absorption near the edge was often only half the measured."}, "notes": ["The onsets share the error of HSE06's gap. In our tests on 56 compounds of Tl, Pb or Bi, HSE06 without spin–orbit coupling missed the measured gap by 0.5 eV on average, and was usually too wide.", "The remaining notes are on the crystal's structure and ground state.", "A real form can lie above another if it is made at high pressure or temperature. DFT can also misrank two forms, as r²SCAN puts rutile above anatase, and hcp Co above bcc.", "Without spin–orbit coupling, the gap in r²SCAN of a compound of Pb, Bi or Po can be far wider than the real one, as it is in PbTe and Bi₂Te₃.", "With spin–orbit coupling a gap in r²SCAN is usually too narrow, so it needn't be nearer the real one than the gap without."], "caution": "Some of these results are doubtful; see the notes after them.", "structure": {"cell": {"a": 6.701}, "sites": [["Li", "4a", 0, 0, 0], ["Li", "8c", 0.25, 0.25, 0.25], ["Bi", "4b", 0.5, 0.5, 0.5]], "relaxed_in": "r²SCAN", "starting_structure": "a calculated one from the Materials Project"}, "values": {"refractive_index_at_long_wavelengths": 3.31, "electronic_permittivity": 11.0, "refractive_index_at_589_nm": 4.25, "abbe_number": null, "onset_of_direct_absorption_at_1_per_μm_eV": 1.63, "onset_above_band_gap_eV": 0.83, "onset_of_direct_absorption_at_10_per_μm_eV": 2.29, "direct_absorption_at_589_nm_per_μm": 5.4, "efficiency_of_an_ideal_solar_cell_0.5_μm_thick_by_direct_absorption_percent": 11.1}, "ground_state": {"method": "r²SCAN", "program": "dft", "energy_above_hull_meV_per_atom": 7, "magnetic_order": "none"}, "notes_on_the_results": {"notes": ["The least direct gap is 1.56 eV, as in HSE06. The band gap in HSE06 is 0.80 eV, and without phonons nothing is absorbed between the two.", "The transition across r²SCAN's least direct gap, at Γ, is allowed: its Kane energy 2|p|²/m is 13.28 eV, as a mean over polarisations. That is summed over the 3 transitions within about 0.03 eV of the lowest.", "Up to 9 eV, the mean ε₂, smoothed, has a peak of 42 at 3.4 eV.", "Light of 589 nm lies above the direct gap, so the index there is the real part of a complex one, which we haven't tested and which can change fast with the wavelength. The index rises by 0.7594 from 656 to 486 nm, for an Abbe number of 4.3, which doesn't count, since the crystal absorbs at or near those wavelengths.", "Sunlight (AM1.5G) offers 54.3 mA/cm² above the band gap of 0.80 eV, of which a film 500 nm thick on a mirror, with no reflection at its front, absorbs 24.2 by direct transitions. With only the radiative loss of a perfect absorber with that gap, a film's efficiency would be 11.1%. With so indirect a gap a real film also absorbs with a phonon's help, as silicon does, and could be far more efficient.", "Spin–orbit coupling, which is left out, narrows the least direct gap by 0.59 eV, and may move the onsets by as much. The absorption at 589 nm could then be much stronger. A solar cell's efficiency could be far from this one.", "The remaining notes are on the crystal's structure and ground state.", "The crystal lies 7 meV per atom above another structure of this formula, one from the Materials Project in space group P6_3/mmc."]}, "run_times": {"this_property": ["HSE06 single point with band energies (4 atoms, 6×6×6 k-mesh, bands at 1 k-point): 8 s on 16 vCPUs (AMD EPYC).", "r²SCAN single point with independent-particle optics, 2 runs (4 atoms, 432 k-points): 4 s (1 k-point for the optics, 8 empty bands) and 9 s (16 empty bands) on 4 vCPUs (AMD EPYC).", "Together these used 3.0 vCPU-minutes."]}}